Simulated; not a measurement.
{"formula": "Sr5Ge3", "space_group": "I4/mcm", "property": "orbital make-up of the electronic states", "method": {"name": "r²SCAN, with Löwdin's projections of the states", "program": "our DFT code", "known_error": "In our tests on 61 crystals, our DFT code and VASP agreed within 0.05 eV on a centre and 1 point on a share nine times in ten, but another choice of orbitals often changes a share by 10 to 60% of itself, and typically moves a centre by 0.1 eV, or by 0.3 for an early metal's d and 0.7 for a metal's p."}, "notes": ["Our DFT code projects the states on free atoms' orbitals, made orthogonal by Löwdin's method, and our own script averages over energy, so counts and shares are approximate.", "A shell's centre is the mean energy of the middle 80% of its filled states, over all its element's atoms, and its marks are the means around their 10% and 90% points. Its count includes its share of the bonds, so a formally empty shell has one too.", "Energies are from the Fermi level, and states are counted down to −17 eV. A shell may have gaps between its marks, so its centre is a mean and needn't be a level. Weight in a distant band can pull a mark far out, and the centre too.", "Densities of states are of both spins, and are converged to about 5%, except beside narrow peaks and in dips. Those at the Fermi level are averaged over about 0.1 eV, so beside a steep edge they take in its tail.", "The rest of the states lies in shells that aren't named, such as most elements' outer s, or in no orbital, as between the atoms. Most metals' empty p shells aren't projected on, so their neighbours' counts and shares take in part of that weight.", "The empty d shell of Sr is projected on for the shares, and not for the counts.", "The d shell of Sr is wide enough to take in part of the neighbours' states, so its weight at the Fermi level can be too high."], "values": {"filled_shells": {"Ge 4s": {"electrons_per_atom": 1.7, "centre_eV": -7.46, "lower_mark_eV": -8.8, "upper_mark_eV": -5.7}, "Ge 4p": {"electrons_per_atom": 4.1, "centre_eV": -1.22, "lower_mark_eV": -2.6, "upper_mark_eV": -0.3}}, "states_at_the_fermi_level_per_eV_per_atom": 0.25, "mean_states_per_eV_per_atom_in_ranges_from_the_fermi_level": {"−1.5 to 0 eV": 0.87, "−0.3 to 0 eV": 0.68, "0 to 0.3 eV": 0.18, "0 to 1.5 eV": 0.38}, "shares_at_the_fermi_level_percent": {"Sr 4d": 46, "Ge 4p": 40, "Ge 4s": 1, "the rest": 13}, "states_at_the_fermi_level_per_eV_per_atom_of_its_element": {"Sr 4d": 0.19, "Ge 4s": 0.006, "Ge 4p": 0.27}}, "structure": {"cell": {"a": 8.159, "c": 15.805}, "sites": [["Sr", "4c", 0, 0, 0], ["Sr", "16l", 0.1797, 0.6797, 0.1393], ["Ge", "4a", 0, 0, 0.25], ["Ge", "8h", 0.387, 0.887, 0]], "relaxed_in": "r²SCAN", "starting_structure": "a measured one from the Crystallography Open Database"}, "ground_state": {"method": "r²SCAN", "program": "our DFT code", "energy_above_hull_meV_per_atom": 7, "magnetic_order": "none"}, "notes_on_the_results": {"notes": ["Within 1.5 eV of the Fermi level the density of states, per eV and atom and averaged over about 0.1 eV, is highest (1.25) at −0.30 eV. It stays above half of that from −0.53 to −0.18 eV. Within 1.5 eV of the Fermi level it is lowest (0.16) at +0.95 eV."]}, "run_times": {"this_property": ["Our DFT code, r²SCAN single point with density of states, 2 runs (16 atoms, 5×5×5 k-mesh, 9×9×9 k-mesh for the density of states): 33 to 37 s each on 16 vCPUs (AMD EPYC).", "Of these, the runs added for the analysis of the shells (methods run: r²SCAN) used 9.9 vCPU-minutes.", "Of these, the runs added for the analysis of the Fermi level (methods run: r²SCAN) used 8.8 vCPU-minutes.", "A calculation may also rest on runs that weren't added for it."]}}